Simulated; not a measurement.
{"formula": "Sc3Fe2Ge4", "space_group": "P-1", "property": "magnetic ground state among collinear orders", "method": {"name": "r²SCAN", "program": "dft", "known_error": "On metals of V to Ni other than oxides and halides in our tests, it told rightly whether a magnet has a net moment or is an antiferromagnet in 82 of 96, made strong magnets' net moments 14% too large on average, and gave moments to 13 of 22 that have no magnetic order. Its competing phases and elements may have used any of our builds. Put on one zero, their energies agreed within 0.13 meV per atom in nine of ten, but about one magnetic run in fifty ended in another state."}, "notes": ["The moments are spins alone, and a site's is that within a sphere whose radius is about 0.4 of its atom's shortest bond.", "A label such as Sc2 counts that element's sites, in the structure's order.", "r²SCAN puts the magnetic metals Cr, Fe and Co too low in energy beside many of their compounds, so one that has been made can seem unstable, most of all where that element is among its competing phases.", "Plain r²SCAN's moments in the antiferromagnetic metals that we tested were about right where the measured ones are large, but 1 to 2 μB too high where those are about 2 μB or less. Plain r²SCAN also gives moments, small or large, to many metals that have no magnetic order."], "caution": "Some of these results are doubtful; see the notes after them.", "values": {"magnetic_order": "antiferromagnetic", "kind_of_order_is_decided_in_this_method": true, "net_moment_μB_per_formula_unit": 0.0, "site_moments_μB": {"Sc2": [0.06, -0.06], "Fe": [2.47, -2.47]}, "list_of_orders": [{"order": "parallel spins", "energy_meV_per_magnetic_atom": 0}, {"order": "spins opposed in none of the Fe–Fe pairs at 2.60 Å, all at 5.30 Å, all at 6.13 Å and all at 6.17 Å", "energy_meV_per_magnetic_atom": 6.5}, {"order": "spins opposed in none of the Fe–Fe pairs at 2.60 Å, all at 5.30 Å, none at 6.13 Å and all at 6.17 Å", "energy_meV_per_magnetic_atom": 10.4}, {"order": "spins opposed in 1/4 of the Fe–Fe pairs at 2.60 Å, half at 5.30 Å, all at 6.13 Å and all at 6.17 Å", "energy_meV_per_magnetic_atom": 40}, {"order": "the ground state's order (spins opposed in half of the Fe–Fe pairs at 2.60 Å, all at 5.30 Å, all at 6.13 Å and none at 6.17 Å)", "energy_meV_per_magnetic_atom": 77}, {"order": "spins opposed in all of the Fe–Fe pairs at 2.60 Å, all at 5.30 Å, none at 6.13 Å and all at 6.17 Å", "energy_meV_per_magnetic_atom": 180}]}, "structure": {"cell": {"a": 3.947, "b": 5.659, "c": 7.779, "alpha": 108.16, "beta": 90.46, "gamma": 109.4}, "sites": [["Sc", "1a", 0, 0, 0], ["Sc", "2i", 0.3674, 0.7482, 0.305], ["Fe", "2i", 0.3365, 0.6037, 0.6183], ["Ge", "2i", 0.0568, 0.1502, 0.3914], ["Ge", "2i", 0.2996, 0.5901, 0.9248]], "relaxed_in": "r²SCAN", "starting_structure": "a calculated one from the Alexandria database"}, "ground_state": {"method": "r²SCAN", "program": "dft", "energy_above_hull_meV_per_atom": 42}, "notes_on_the_results": {"notes": ["By their coarse meshes of k-points, the list's energies can be several meV off.", "The crystal's relaxation began in space group C2/m with 9 atoms in the primitive cell, and didn't keep that symmetry.", "Spins are parallel out to 2.48 Å, and opposed in all of the Fe–Fe pairs at 2.89 Å and in all at 3.95 Å. The spins form alternating (1 −1 2) layers, 2.8 Å apart.", "This is the lowest state found from 14 collinear starts. The list's distances and energies, per Fe, are from rougher runs with fewer k-points, on the structure relaxed from parallel spins. With the two compared states relaxed and with the full k-points, this state lies 25 meV per Fe below parallel spins. The list leaves out further states, from +41 up.", "This order ends lower than in the list, after a relaxation that strains the crystal by up to 2.8% and shifts atoms by up to 0.14 Å."]}}